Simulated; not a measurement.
{"formula": "PbGd2F8", "space_group": "C2/m", "property": "relaxed structure and formation energy", "method": {"name": "r²SCAN", "program": "dft", "known_error": "On oxides and halides in our tests, it missed measured formation enthalpies by 0.07 eV per atom and volumes by 1% on average. Its competing phases and elements may have used any of our builds. Put on one zero, their energies agreed within 0.13 meV per atom in nine of ten, but about one magnetic run in fifty ended in another state."}, "notes": ["A learned potential took the relaxation's first steps, and DFT finished it. No distortion of lower symmetry was looked for, except any that an order of spins or orbitals brings, so the crystal may be unstable against one.", "The values with spin–orbit coupling rest on a further run, with no atom moved and the spins started along c. All the others leave it out. In our tests on four compounds of Pb, formation energies lay 0.12 eV per atom below measured enthalpies on average without the coupling, and 0.03 below with it.", "The hull is built from a list of measured and predicted phases of these elements, in the same method. Most of those were relaxed by a learned potential and then loosely by DFT, which in a few left the potential's cell as it was.", "Without spin–orbit coupling, which lowers free atoms of Tl, Pb, Bi and Po, the cohesive energy is too high.", "A label such as F1 counts that element's sites, in the structure's order.", "The formation energy is relative to fcc Pb, ferromagnetic hcp Gd and F₂ molecules.", "Our list of phases has no other structure of this formula, so none was compared.", "Without spin–orbit coupling, the gap in r²SCAN of a halide of Tl or Pb is typically about 10% too narrow.", "With spin–orbit coupling a gap in r²SCAN is usually too narrow, so it needn't be nearer the real one than the gap without.", "r²SCAN can choose the wrong magnetic order, or give one to a crystal that really has none."], "caution": "Some of these results are doubtful; see the notes after them.", "values": {"formation_energy_eV_per_atom": -3.879, "energy_above_hull_meV_per_atom": 27, "cohesive_energy_eV_per_atom": 5.51, "band_gap_eV": 6.17, "gap_is_direct": false, "least_direct_gap_eV": 6.26, "density_g_per_cm3": 7.3, "volume_Å3_per_atom": 13.93, "magnetic_order": "antiferromagnetic", "kind_of_order_is_decided_in_this_method": false, "net_moment_μB_per_formula_unit": 0.0, "formation_energy_with_spin_orbit_eV_per_atom": -3.841, "band_gap_with_spin_orbit_eV": 5.46, "dimensions_of_bonding": 3, "is_polar": false, "nearest_neighbours_Å": {"Gd–F": 2.28, "Pb–F": 2.57}, "neighbours": {"Pb": "12 F at 2.57 to 2.90 Å [PbF₁₂ cuboctahedron]", "Gd": "8 F (2 at 2.28, 4 at 2.31 and 2 at 2.33 Å) [GdF₈ square antiprism]", "F1": "2 Gd at 2.28 Å (140° apart) and 1 Pb at 2.57 Å", "F2": "2 Gd at 2.31 Å (107° apart) and 1 Pb at 2.61 Å", "F3": "2 Gd at 2.31 and 2.33 Å (110° apart) and 2 Pb at 2.85 and 2.90 Å"}, "shortest_distances_of_other_pairs_Å": {"Gd–Gd": 3.72, "Pb–Gd": 3.98}, "lowest_mixture_of_other_formulas": [{"formula": "GdF3", "space_group": "Pnma", "share_of_atoms": 0.727, "formation_energy_eV_per_atom": -4.412, "structure_is_by_analogy": true}, {"formula": "PbF2", "space_group": "Fm-3m", "share_of_atoms": 0.273, "formation_energy_eV_per_atom": -2.557, "structure_is_from": "the Materials Project"}], "energy_above_that_mixture_meV_per_atom": 27}, "structure": {"cell": {"a": 7.014, "b": 10.435, "c": 4.283, "beta": 102.13}, "sites": [["Pb", "2a", 0, 0, 0], ["Gd", "4h", 0, 0.3215, 0.5], ["F", "4g", 0, 0.246, 0], ["F", "4i", 0.3782, 0, 0.2049], ["F", "8j", 0.1893, 0.1357, 0.5733]], "relaxed_in": "r²SCAN", "before_relaxation": {"source": "a calculated one, made by putting other elements into a structure from the Materials Project or the Crystallography Open Database and relaxing it with the learned potential PET-OMat", "space_group": "C2/m", "cell": {"a": 7.093, "b": 10.536, "c": 4.352, "beta": 101.47}, "sites": [["Pb", "2a", 0, 0, 0], ["Gd", "4h", 0, 0.3215, 0.5], ["F", "4g", 0, 0.2474, 0], ["F", "4i", 0.3793, 0, 0.2099], ["F", "8j", 0.1888, 0.1367, 0.5727]]}}, "notes_on_the_results": {"notes": ["The lowest orders that were compared lie within 1 meV per magnetic atom of each other, so in this method the crystal would order only below about 10 K, if at all, unless other pairs of spins couple more strongly.", "Through its 12 F, Pb shares faces with 2 Pb and 4 Gd, edges with 4 Gd, and corners with 4 Gd. Through its 8 F, Gd shares faces with 2 Pb, edges with 2 Pb and 3 Gd, and corners with 2 Pb and 2 Gd.", "The magnetic order is undecided, since the lowest states are too close to rank with confidence.", "The gap depends on the order: in r²SCAN and on the same k-points, another state, with a net moment of 14.0 μB per formula unit, has a gap that is 0.11 eV narrower.", "The band gap is indirect, from a point near k = (0.14, 1, −0.15) to the zone-boundary point k = (0, 0, 0.5). The least direct gap lies at a point near k = (0.14, 1, −0.15). Here k is in the reciprocal axes of the conventional cell."]}, "run_times": {"relaxation_and_ground_state": ["The learned potential PET-OMat, first guess at the structure, which DFT may not use (11 atoms): 10 s on 4 vCPUs (AMD EPYC).", "r²SCAN single point, 8 runs (spin-polarised): from 14 s (11 atoms, 72 k-points, light settings) to 27 s (22 atoms, 36 k-points, light settings) on 4 vCPUs (Intel Xeon), summing to 2.5 min.", "r²SCAN single point, 8 runs (22 atoms, 40 k-points, spin-polarised, light settings): 4 to 16 s each on 16 vCPUs, summing to 85 s.", "r²SCAN relaxation, 3 runs (11 atoms, spin-polarised): from 14 s to 26 s (both of those: 288 k-points, 2 steps) on 16 vCPUs, summing to 60 s.", "r²SCAN single point with band energies, 2 runs (11 atoms, 288 k-points, spin-polarised): 11 s (bands at 50 k-points) and 29 s (bands at 130 k-points) on 16 vCPUs.", "r²SCAN single point with band energies (11 atoms, 45 k-points, bands at 14 k-points, spin-polarised): 23 s on 4 vCPUs (Intel Xeon).", "r²SCAN+SOC single point with band energies, 2 runs (11 atoms, 45 k-points): 27 s (bands at 14 k-points) and 38 s (with a search for the band edges over many further k-points) on 16 vCPUs (Intel Xeon).", "Together these used 79 vCPU-minutes."]}}